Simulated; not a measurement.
{"layers_of": "F", "formula": "F", "series": "Only the coverage changes.", "face": "Mo(321)", "about": "Part of a network of reactions for the thermal atomic layer deposition of Mo on itself. The slab was cut from the crystal at rev-vdW-DF2's lattice (a = 3.149 Å), and is 8.2 Å thick, with its lowest 45% of atoms held. It has narrow (110) terraces, between close-packed steps. In rev-vdW-DF2's tests of this slab with Cl, CO and an adatom, a finer k-mesh than the energies' moved an energy of adsorption by up to 0.02 eV (0.9%), a wider cell (where the site was the same) by 0.010 eV (0.5%), and more held layers by 0.007 eV (0.4%), where the percentages are of those energies' mean size.", "method": "Plane-wave PAW DFT in our DFT code. rev-vdW-DF2 made the structures and vibrations, from starts that learned potentials proposed, and r²SCAN+rVV10, optB88-vdW and RPBE are single points on those structures. optB88-vdW is close kin to rev-vdW-DF2, so their agreement shows little. RPBE has no dispersion, so it binds large fragments too weakly, to the slab and to each other. A star marks what is adsorbed. Energies are electronic, with no zero-point energy unless they say so. PET-MAD ran with D3 dispersion. The slab is Mo66, with its lowest 30 atoms held, in a cell of 1.11 nm² by 25 Å, with a dipole correction. Its k-mesh is 2×2 shifted for structures and 3×3 for energies, which are extrapolated from a Gaussian smearing of 0.2 eV. Each energy had a search for lower electronic states. rev-vdW-DF2's also tested for a magnet, and the other methods have spin only where it found one. Each layer is the lowest that was found with every copy whole and touching the slab, and with no atom of the slab over about 1.8 Å from its site. It has to repeat with the cell, so an order that doesn't fit is missed. Copies may not come within bonding distance, of about 1.25 single bonds, except by metal, Si or B atoms, or as bare P. Nothing here tests a layer against breaking up, or against a compound of the film.", "known_errors": ["Against 9 binding energies of H, O and small molecules on Ru, Rh and Ir, derived from measurements, the mean absolute error was 0.33 eV (29% of the mean size) in rev-vdW-DF2, 0.49 (43%) in r²SCAN+rVV10, 0.33 (29%) in optB88-vdW and 0.29 (25%) in RPBE. In rev-vdW-DF2, all of them were too strong. RPBE's error is mostly that of NH₃ and two alkanes, which it binds too weakly or not at all. In rev-vdW-DF2, 7 differences between them of over 0.2 eV (0.61 on average) were 25% off, and 100% had the right sign. So rev-vdW-DF2 missed our pass mark (0.2 eV and 25%, with differences under 50% off and 85% right in sign). Trends between faces are barely tested. No measured case had a halogen, a precursor or a large ligand, or was on Mo or a compound.", "Against the 7 densest layers seen in vacuum on Ru and Rh, the mean absolute error was 0.10 of a layer (17% of the mean size) in rev-vdW-DF2, 0.14 (23%) in r²SCAN+rVV10, 0.10 (17%) in optB88-vdW and 0.08 (14%) in RPBE. Ours end where one more molecule binds by under 30 kT, partly at assumed temperatures, and Cl's and Br's were 56% and 31% too dense in rev-vdW-DF2, though slow sticking may limit the measured ones. Against 2 measured falls of binding with coverage on Ru, the mean absolute error was 0.18 eV (41% of the mean size) in rev-vdW-DF2, 0.15 (34%) in r²SCAN+rVV10, 0.18 (40%) in optB88-vdW and 0.07 (16%) in RPBE. So rev-vdW-DF2 met our pass mark (20% in the layers, and 0.2 eV and 50% in the falls). No measured case was of a large ligand, or on Mo or a compound.", "For 42 random fragments and faces, a search twice as long from another seed differed by 0.010 eV a copy on average over 216 counts (4% of their mean change with coverage), and 0.24 at worst, where no atom of the slab had moved by over 0.8 Å. Where one had, it was 0.037 eV a copy on average over 69 counts (11% of their mean change with coverage), and 0.23 at worst.", "In 54 random cases with no spin in the narrower cells, VASP's r²SCAN+rVV10 gave the changes in a copy's mean energy with coverage within 0.011 eV of this program's on average (2.4% of their mean size), and 0.05 eV at worst."], "search": "At each count the learned potential PET-MAD began 64 to 96 relaxations, of ordered and random arrangements and of changes to the lowest. Another learned potential also ranked the lowest, with short anneals. DFT relaxed up to 4 of each count, and a lower one may exist.", "reaction": "½ F2(g) → F*", "how_to_read": "A further copy's energy is the mean for those added since the row before. Structures have z from the clean slab's highest atom. Only the last listed copy vibrates, with everything else still, and it needn't be a typical one.", "clean_face_in_rev-vdW-DF2": {"sides_Å": [[9.96, 0.0], [-1.99, 11.18]], "repeats_of_its_smallest_cell": 6, "work_function_eV": 4.45, "highest_atoms_Å": "Mo 5.02 -0.02 -2.32; Mo 5.02 9.29 -2.31; Mo 3.02 1.84 -2.32; Mo 7.01 7.43 -2.32; Mo -0.96 5.56 -2.31; Mo 1.03 3.70 -2.32; Mo 6.00 2.38 -1.45; Mo 7.99 0.52 -1.45; Mo 4.01 4.24 -1.45; Mo 7.99 9.83 -1.45; Mo 0.03 7.97 -1.45; Mo 2.02 6.10 -1.45; Mo 0.97 10.40 -0.74; Mo 2.96 8.54 -0.74; Mo 0.97 1.08 -0.74; Mo 4.95 6.67 -0.74; Mo 6.94 4.81 -0.74; Mo 8.93 2.95 -0.74; Mo 3.97 10.88 0.00; Mo 5.96 9.02 0.00; Mo 3.96 1.57 0.00; Mo 7.95 7.16 0.00; Mo -0.02 5.30 0.00; Mo 1.97 3.43 0.00"}, "layers": [{"copies": 1, "per_nm²": 0.9, "each_further_copy_eV": {"rev-vdW-DF2": -4.63, "r²SCAN+rVV10": -4.95, "optB88-vdW": -4.68, "RPBE": -4.37, "range": "0.58 eV, 12% of their mean size (0.32 eV without RPBE)", "signs": "agree"}, "in_rev-vdW-DF2": {"copies_by_their_bonds": {"F to 2 Mo": 1}, "bonds_to_the_slab_Å": {"F–Mo": "2.10 to 2.11"}, "mean_bader_charge_e": -0.71, "work_function_eV": 4.62, "largest_move_of_a_slab_atom_Å": 0.11, "the_last_copy's_wavenumbers_cm-1": "122 234 412", "structure_Å": "F 5.12 0.78 1.64"}}, {"copies": 4, "per_nm²": 3.6, "each_further_copy_eV": {"rev-vdW-DF2": -4.63, "r²SCAN+rVV10": -4.96, "optB88-vdW": -4.68, "RPBE": -4.36, "range": "0.60 eV, 13% of their mean size (0.33 eV without RPBE)", "signs": "agree"}, "mean_of_all_copies_eV": {"rev-vdW-DF2": -4.63, "r²SCAN+rVV10": -4.96, "optB88-vdW": -4.68, "RPBE": -4.37}, "in_rev-vdW-DF2": {"copies_by_their_bonds": {"F to 2 Mo": 4}, "bonds_to_the_slab_Å": {"F–Mo": "2.05 to 2.14"}, "to_the_nearest_other_copy_Å": "2.83 to 5.34", "mean_bader_charge_e": -0.69, "work_function_eV": 5.17, "largest_move_of_a_slab_atom_Å": 0.16, "the_last_copy's_wavenumbers_cm-1": "123 239 416", "structure_Å": "F 5.14 10.10 1.73; F 7.21 8.17 1.64; F 5.07 0.86 1.68; F 1.15 4.50 1.62"}}, {"copies": 6, "per_nm²": 5.4, "each_further_copy_eV": {"rev-vdW-DF2": -4.5, "r²SCAN+rVV10": -4.85, "optB88-vdW": -4.53, "RPBE": -4.18, "range": "0.67 eV, 15% of their mean size (0.35 eV without RPBE)", "signs": "agree"}, "mean_of_all_copies_eV": {"rev-vdW-DF2": -4.59, "r²SCAN+rVV10": -4.92, "optB88-vdW": -4.63, "RPBE": -4.3}, "in_rev-vdW-DF2": {"copies_by_their_bonds": {"F to 2 Mo": 6}, "bonds_to_the_slab_Å": {"F–Mo": "2.07 to 2.08"}, "to_the_nearest_other_copy_Å": "2.73", "mean_bader_charge_e": -0.66, "work_function_eV": 5.57, "largest_move_of_a_slab_atom_Å": 0.16, "the_last_copy's_wavenumbers_cm-1": "119 315 454", "structure_Å": "F 5.15 10.11 1.70; F 7.14 8.25 1.70; F 3.16 2.66 1.70; F -0.83 6.39 1.70; F 5.15 0.80 1.70; F 1.17 4.52 1.70"}}, {"copies": 8, "per_nm²": 7.2, "each_further_copy_eV": {"rev-vdW-DF2": -3.95, "r²SCAN+rVV10": -4.24, "optB88-vdW": -4.02, "RPBE": -3.53, "range": "0.71 eV, 18% of their mean size (0.29 eV without RPBE)", "signs": "agree"}, "mean_of_all_copies_eV": {"rev-vdW-DF2": -4.43, "r²SCAN+rVV10": -4.75, "optB88-vdW": -4.47, "RPBE": -4.11}, "in_rev-vdW-DF2": {"copies_by_their_bonds": {"F to 2 Mo": 6, "F to 3 Mo": 2}, "bonds_to_the_slab_Å": {"F–Mo": "2.06 to 2.44"}, "to_the_nearest_other_copy_Å": "2.72 to 3.35", "mean_bader_charge_e": -0.67, "work_function_eV": 5.6, "largest_move_of_a_slab_atom_Å": 0.16, "the_last_copy_is_bonded": "F to 3 Mo", "the_last_copy's_wavenumbers_cm-1": "129 219 373", "structure_Å": "F 5.14 0.78 1.70; F -0.84 6.37 1.70; F 1.16 4.52 1.69; F 3.22 2.71 1.68; F 5.19 10.15 1.68; F 7.15 8.25 1.69; F -0.84 10.65 0.47; F 3.14 6.93 0.48"}}, {"copies": 12, "per_nm²": 10.8, "each_further_copy_eV": {"rev-vdW-DF2": -3.85, "r²SCAN+rVV10": -4.18, "optB88-vdW": -3.91, "RPBE": -3.39, "range": "0.79 eV, 21% of their mean size (0.33 eV without RPBE)", "signs": "agree"}, "mean_of_all_copies_eV": {"rev-vdW-DF2": -4.24, "r²SCAN+rVV10": -4.56, "optB88-vdW": -4.29, "RPBE": -3.87}, "in_rev-vdW-DF2": {"copies_by_their_bonds": {"F to 2 Mo": 6, "F to 3 Mo": 6}, "bonds_to_the_slab_Å": {"F–Mo": "2.07 to 2.37"}, "to_the_nearest_other_copy_Å": "2.73", "mean_bader_charge_e": -0.68, "work_function_eV": 5.55, "largest_move_of_a_slab_atom_Å": 0.16, "the_last_copy_is_bonded": "F to 2 Mo", "the_last_copy's_wavenumbers_cm-1": "118 319 458", "structure_Å": "F -0.79 6.39 1.68; F 3.19 2.67 1.68; F -0.91 1.25 0.43; F 7.05 3.11 0.43; F 3.07 6.84 0.43; F 1.08 -0.62 0.43; F 1.08 8.70 0.43; F 5.06 4.97 0.43; F 7.17 8.26 1.68; F 5.18 0.81 1.68; F 5.18 10.12 1.68; F 1.20 4.53 1.68"}}, {"copies": 18, "per_nm²": 16.2, "each_further_copy_eV": {"rev-vdW-DF2": -3.29, "r²SCAN+rVV10": -3.58, "optB88-vdW": -3.34, "RPBE": -2.77, "range": "0.81 eV, 25% of their mean size (0.29 eV without RPBE)", "signs": "agree"}, "mean_of_all_copies_eV": {"rev-vdW-DF2": -3.92, "r²SCAN+rVV10": -4.23, "optB88-vdW": -3.97, "RPBE": -3.5}, "in_rev-vdW-DF2": {"copies_by_their_bonds": {"F to 2 Mo": 12, "F to 3 Mo": 6}, "bonds_to_the_slab_Å": {"F–Mo": "2.02 to 2.53"}, "to_the_nearest_other_copy_Å": "2.52 to 2.64", "mean_bader_charge_e": -0.64, "work_function_eV": 6.34, "largest_move_of_a_slab_atom_Å": 0.4, "the_last_copy_is_bonded": "F to 2 Mo", "the_last_copy's_wavenumbers_cm-1": "195 338 420", "structure_Å": "F 5.88 3.00 0.55; F 3.25 2.91 1.68; F 1.65 6.52 0.58; F 1.06 4.34 1.70; F 8.36 4.11 0.85; F 5.17 0.85 1.81; F 7.23 8.50 1.68; F 2.60 0.51 0.85; F 2.38 9.70 0.85; F 5.04 9.93 1.70; F -0.06 1.96 0.98; F 7.63 0.93 0.58; F -0.81 6.44 1.81; F -0.09 8.59 0.55; F -1.66 10.64 0.46; F 6.58 6.10 0.85; F 3.92 7.54 0.98; F 4.32 5.06 0.46"}}, {"copies": 19, "per_nm²": 17.1, "each_further_copy_eV": {"rev-vdW-DF2": -2.03, "r²SCAN+rVV10": -2.34, "optB88-vdW": -2.02, "RPBE": -1.32, "range": "1.02 eV, 53% of their mean size (0.32 eV without RPBE)", "signs": "agree"}, "mean_of_all_copies_eV": {"rev-vdW-DF2": -3.82, "r²SCAN+rVV10": -4.13, "optB88-vdW": -3.87, "RPBE": -3.39}, "in_rev-vdW-DF2": {"copies_by_their_bonds": {"F to 2 Mo": 13, "F to 3 Mo": 6}, "bonds_to_the_slab_Å": {"F–Mo": "2.01 to 2.35"}, "to_the_nearest_other_copy_Å": "2.23 to 2.64", "mean_bader_charge_e": -0.64, "work_function_eV": 6.5, "largest_move_of_a_slab_atom_Å": 0.43, "the_last_copy_is_bonded": "F to 2 Mo", "the_last_copy's_wavenumbers_cm-1": "228 331 474", "structure_Å": "F 1.93 7.15 0.43; F 0.18 8.92 0.39; F 0.89 4.52 1.76; F 7.24 8.45 1.57; F 7.92 3.51 1.00; F 2.94 4.98 0.26; F 2.50 9.73 0.96; F 8.18 10.63 0.47; F 4.33 7.62 0.99; F 5.18 5.01 0.22; F 0.32 2.03 1.06; F 2.52 0.42 0.94; F 3.13 2.84 1.72; F 5.13 10.03 1.68; F 5.71 2.79 0.50; F 5.12 0.83 1.79; F 7.70 0.97 0.54; F 7.09 5.84 1.43; F -0.52 6.73 1.53"}}, {"copies": 20, "per_nm²": 18.0, "each_further_copy_eV": {"rev-vdW-DF2": -2.35, "r²SCAN+rVV10": -2.75, "optB88-vdW": -2.44, "RPBE": -1.82, "range": "0.93 eV, 40% of their mean size (0.40 eV without RPBE)", "signs": "agree"}, "mean_of_all_copies_eV": {"rev-vdW-DF2": -3.75, "r²SCAN+rVV10": -4.07, "optB88-vdW": -3.8, "RPBE": -3.31}, "in_rev-vdW-DF2": {"copies_by_their_bonds": {"F to 2 Mo": 14, "F to 3 Mo": 6}, "bonds_to_the_slab_Å": {"F–Mo": "1.99 to 2.41"}, "to_the_nearest_other_copy_Å": "2.21 to 2.66", "mean_bader_charge_e": -0.63, "work_function_eV": 6.65, "largest_move_of_a_slab_atom_Å": 0.6, "the_last_copy_is_bonded": "F to 2 Mo", "the_last_copy's_wavenumbers_cm-1": "283 390 522", "structure_Å": "F 1.14 4.49 1.89; F -0.98 6.44 1.79; F 3.16 4.85 0.27; F 3.18 9.47 1.43; F 8.84 3.68 1.38; F 7.74 8.76 1.42; F 5.57 7.73 1.56; F 3.06 -0.04 1.36; F -1.01 10.46 0.24; F 3.19 2.67 1.84; F 0.91 1.78 1.37; F 5.91 5.29 0.97; F 4.89 3.22 0.08; F 7.08 2.93 0.14; F 5.52 10.54 1.49; F 5.42 1.08 1.60; F 8.88 1.08 0.23; F 0.96 8.69 0.32; F 3.50 7.07 0.67; F 1.28 6.49 0.37"}}, {"copies": 24, "per_nm²": 21.6, "mean_of_all_copies_eV": {"rev-vdW-DF2": -3.49, "r²SCAN+rVV10": -3.79, "optB88-vdW": -3.55, "RPBE": -3.06}, "in_rev-vdW-DF2": {"copies_by_their_bonds": {"F to 2 Mo": 13, "F to 3 Mo": 9, "F to 1 Mo": 2}, "bonds_to_the_slab_Å": {"F–Mo": "1.86 to 2.37"}, "to_the_nearest_other_copy_Å": "2.19 to 2.57", "copies_under_a_slab_atom": 2, "mean_bader_charge_e": -0.63, "work_function_eV": 6.94, "moment_of_the_cell_μB": 0.78, "largest_move_of_a_slab_atom_Å": 1.58, "the_last_copy_is_bonded": "F to 3 Mo", "the_last_copy's_wavenumbers_cm-1": "321 345 501", "structure_Å": "F 2.98 4.73 0.16; F 3.00 8.76 1.57; F 0.88 6.05 0.33; F 5.24 7.62 1.39; F 0.93 8.55 0.24; F 5.34 5.26 0.59; F 1.24 4.34 1.99; F -0.65 7.14 1.78; F 4.89 3.16 0.05; F 5.33 10.38 1.67; F 3.17 2.72 1.86; F 7.45 5.40 1.67; F 3.12 10.48 3.23; F 1.26 11.01 1.52; F 7.47 8.83 1.48; F 6.54 0.78 -0.03; F -0.73 5.03 3.33; F -0.98 10.38 0.31; F 7.14 3.14 0.25; F 9.01 3.20 1.66; F 0.98 1.57 1.40; F 5.31 1.48 1.85; F 8.95 1.08 0.19; F 3.15 6.91 0.07"}}, {"copies": 26, "per_nm²": 23.4, "mean_of_all_copies_eV": {"rev-vdW-DF2": -3.39, "r²SCAN+rVV10": -3.69, "optB88-vdW": -3.46, "RPBE": -2.96}, "in_rev-vdW-DF2": {"copies_by_their_bonds": {"F to 2 Mo": 12, "F to 3 Mo": 10, "F to 1 Mo": 3, "F to 4 Mo": 1}, "bonds_to_the_slab_Å": {"F–Mo": "1.84 to 2.37"}, "to_the_nearest_other_copy_Å": "2.11 to 2.56", "copies_under_a_slab_atom": 3, "mean_bader_charge_e": -0.63, "work_function_eV": 6.98, "largest_move_of_a_slab_atom_Å": 1.68, "the_last_copy_is_bonded": "F to 2 Mo", "the_last_copy's_wavenumbers_cm-1": "265 355 517", "structure_Å": "F -1.10 4.87 3.25; F 0.08 6.25 -0.35; F 7.18 8.93 1.95; F 6.85 6.70 3.29; F 0.88 8.61 0.22; F 1.12 4.92 1.57; F -0.83 10.52 0.27; F 2.84 8.73 1.58; F 9.05 3.23 1.52; F 2.49 6.74 0.29; F 6.96 4.95 1.50; F 3.13 0.01 1.54; F 6.80 10.41 -0.01; F 5.13 7.21 1.53; F 2.78 10.50 3.26; F 4.28 5.20 0.44; F 7.22 2.94 0.08; F 4.98 9.99 2.00; F 1.11 1.81 1.38; F 3.20 3.08 1.65; F 9.06 1.33 0.06; F 5.05 3.16 0.05; F 6.67 0.49 0.28; F 5.23 1.49 1.96; F -1.59 8.17 -0.05; F 9.25 7.15 1.97"}}], "denser_layers": "The search stopped at our limit of 24 copies a nm². The last rows may lie past any real saturation.", "whether_the_methods_agree_on_further_copies": {"margin_eV": 0.05, "on_each_member's_sign": {"agree": 8, "disagree": 0}, "on_each_pair's_order": {"agree": 27, "disagree": 0, "too_close_to_tell": 1}}, "doubts": ["Some of these results are doubtful; see the notes after them."], "notes_on_the_results": {"doubts": ["With 24, 26 in the cell, atoms of the slab move by up to 1.7 Å, which the listed structures don't show. So those energies include a lifting of atoms or a rebuilding of the face, which wasn't searched for itself. They can lie several eV a cell above the lowest, so no further copy's energy is listed between such a row and the next."]}, "run_times": ["a search for a fragment's layers with the learned potential PET-MAD (92 atoms): 2,393 s on 16 vCPUs (AMD EPYC).", "anneals by molecular dynamics, and relaxations with a learned potential, and not DFT, 10 runs (67 to 92 atoms): 98 to 131 s each on one shared H100.", "relaxations with a learned potential, and not DFT, 10 runs (67 to 92 atoms): 1 to 4 s each on one shared H100.", "rev-vdW-DF2 relaxation of a slab in our DFT code, 40 runs (66 to 92 atoms): 29 to 257 s each on 16 vCPUs (AMD EPYC, Intel Xeon).", "rev-vdW-DF2 single point on a slab in our DFT code, with a search for lower electronic states, 12 runs (66 to 92 atoms): 16 to 834 s each on 16 vCPUs (AMD EPYC).", "r²SCAN+rVV10 single point on a slab in our DFT code, with a search for lower electronic states, 11 runs (66 to 92 atoms): 117 to 3,262 s each on 16 vCPUs (AMD EPYC).", "optB88-vdW single point on a slab in our DFT code, with a search for lower electronic states, 11 runs (66 to 92 atoms): 36 to 416 s each on 16 vCPUs (AMD EPYC, Intel Xeon).", "RPBE single point on a slab in our DFT code, with a search for lower electronic states, 11 runs (66 to 92 atoms): 34 to 461 s each on 16 vCPUs (AMD EPYC, Intel Xeon).", "rev-vdW-DF2 force constants of an adsorbate by finite differences in our DFT code, 10 runs (67 to 92 atoms): 106 to 157 s each on 16 vCPUs (AMD EPYC)."]}